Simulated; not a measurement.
{"formula": "Sc3Ag3Sb4", "space_group": "I-43d", "property": "relaxed structure and formation energy", "method": {"name": "r²SCAN", "program": "dft", "known_error": "On compounds other than oxides and halides in our tests, it missed measured formation enthalpies by 0.06 eV per atom and volumes by 1.6% on average. Its competing phases and elements may have used any of our builds. Put on one zero, their energies agreed within 0.13 meV per atom in nine of ten, but about one magnetic run in fifty ended in another state."}, "notes": ["A learned potential took the relaxation's first steps, and DFT finished it. No distortion of lower symmetry was looked for, except any that an order of spins or orbitals brings, so the crystal may be unstable against one.", "The values with spin–orbit coupling rest on a further run, with no atom moved. All the others leave it out.", "The hull is built from a list of measured and predicted phases of these elements, in the same method. Most of those were relaxed by a learned potential and then loosely by DFT, which in a few left the potential's cell as it was.", "In our tests the cohesive energies of 22 transition metals missed by 0.4 eV per atom on average, and a compound carries its elements' errors in proportion.", "The formation energy is relative to hcp Sc (ferromagnetic in r²SCAN, unlike the real metal; the moments lower that metal by about 40 meV per Sc atom), fcc Ag and rhombohedral Sb.", "Our list of phases has no other structure of this formula, so none was compared."], "caution": "Some of these results are doubtful; see the notes after them.", "structure": {"cell": {"a": 9.662}, "sites": [["Sc", "12a", 0.375, 0, 0.25], ["Ag", "12b", 0.875, 0, 0.25], ["Sb", "16c", 0.0894, 0.0894, 0.0894]], "relaxed_in": "r²SCAN", "before_relaxation": {"source": "a guess, made by putting other elements into a known structure and scaling its cell", "space_group": "I-43d", "cell": {"a": 9.704}, "sites": [["Sc", "12a", 0.375, 0, 0.25], ["Ag", "12b", 0.875, 0, 0.25], ["Sb", "16c", 0.0892, 0.0892, 0.0892]]}}, "values": {"formation_energy_eV_per_atom": -0.451, "energy_above_hull_meV_per_atom": 221, "cohesive_energy_eV_per_atom": 3.54, "band_gap_eV": 0.55, "gap_is_direct": false, "least_direct_gap_eV": 0.77, "density_g_per_cm3": 6.96, "volume_Å3_per_atom": 22.55, "magnetic_order": "none", "formation_energy_with_spin_orbit_eV_per_atom": -0.451, "band_gap_with_spin_orbit_eV": 0.5, "least_direct_gap_with_spin_orbit_eV": 0.68, "dimensions_of_bonding": 3, "is_polar": false, "nearest_neighbours_Å": {"Ag–Sb": 2.73, "Sc–Ag": 2.96}, "neighbours": {"Sc": "4 Ag at 2.96 Å and 8 Sb (4 at 3.28 and 4 at 3.41 Å)", "Ag": "4 Sb at 2.73 Å and 4 Sc at 2.96 Å", "Sb": "3 Ag at 2.73 Å and 6 Sc (3 at 3.28 and 3 at 3.41 Å)"}, "shortest_distances_of_other_pairs_Å": {"Sb–Sb": 3.55}, "lowest_mixture_of_other_formulas": [{"formula": "ScSb", "space_group": "Fm-3m", "share_of_atoms": 0.6, "formation_energy_eV_per_atom": -1.121, "structure_is_from": "the Materials Project"}, {"formula": "Ag", "share_of_atoms": 0.3}, {"formula": "Sb", "share_of_atoms": 0.1}], "energy_above_that_mixture_meV_per_atom": 221}, "notes_on_the_results": {"notes": ["With a gap as narrow as this crystal's, r²SCAN can put the wrong valley lowest, as it does in Ge.", "No moments survive from a start with parallel spins.", "The band gap is indirect, from a point near k = (0.29, 0.29, 0) to Γ. At their nearest, the two edges' k-points lie 0.26 Å⁻¹ apart. The least direct gap lies at a point near k = (0.17, 0.02, 0). Here k is in the reciprocal axes of the conventional cell.", "Without spin–orbit coupling, a narrow gap in r²SCAN of a compound of Sb, Te, Hg or Tl can be too wide as well as too narrow."]}, "run_times": {"relaxation_and_ground_state": ["The learned potential PET-MAD, first guess at the structure, which DFT may not use (20 atoms): 20 s on 4 vCPUs (AMD EPYC).", "r²SCAN single point, 4 runs (20 atoms): from 11 s (3×3×3 k-mesh) to 32 s (128 k-points) on 4 vCPUs (AMD EPYC), summing to 93 s.", "r²SCAN relaxation (20 atoms, 4×4×4 k-mesh, 4 steps): 15 s on 16 vCPUs (AMD EPYC).", "r²SCAN single point with band energies (20 atoms, 4×4×4 k-mesh, bands at 33 k-points): 18 s on 16 vCPUs (AMD EPYC).", "r²SCAN single point with band energies, 3 runs (20 atoms, 4×4×4 k-mesh): from 32 s (bands at 11 k-points) to 54 s (bands at 19 k-points) on 4 vCPUs (AMD EPYC), summing to 2.2 min.", "r²SCAN+SOC single point with band energies (20 atoms, 3×3×3 k-mesh, bands at 10 k-points): 28 s on 16 vCPUs (AMD EPYC).", "Together these used 33 vCPU-minutes."]}}